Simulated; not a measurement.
{"formula": "NaAg(CN)2", "space_group": "C2/c", "property": "electric field gradients and quadrupole couplings", "method": {"name": "r²SCAN", "program": "dft", "known_error": "In our tests on 74 crystals, 83 quadrupole couplings of various elements lay typically 10% from the measured ones, and within 25% four times in five, though small ones can be far off."}, "notes": ["The gradients are for atoms at rest. Vzz is the tensor's principal value of largest size. A coupling is the size of eQVzz/h, for the isotope's tabulated quadrupole moment Q (Stone, IAEA, INDC(NDS)-0833, 2021).", "The remaining notes are on the crystal's structure and ground state.", "The gap in r²SCAN is typically 20 to 30% too narrow, by our tests."], "caution": "The crystal's structure or ground state is in some doubt; see the notes after the results.", "structure": {"cell": {"a": 6.307, "b": 3.614, "c": 18.073, "beta": 86.91}, "sites": [["Na", "4e", 0, 0.642, 0.25], ["Ag", "4c", 0.25, 0.25, 0], ["C", "8f", 0.2031, 0.1758, 0.1113], ["N", "8f", 0.1781, 0.1378, 0.175]], "relaxed_in": "r²SCAN", "starting_structure": "a measured one from the Crystallography Open Database"}, "values": {"sites": {"Na": {"Vzz_1e21_V_per_m2": 0.35, "asymmetry": 0.33, "Vzz_axis": "at 62° to its shortest bond (to N)", "isotope": "23Na", "quadrupole_coupling_size_MHz": 0.875, "highest_NQR_line_MHz": 0.445}, "Ag": {"Vzz_1e21_V_per_m2": -35.0, "asymmetry": 0.01}, "C": {"Vzz_1e21_V_per_m2": -6.43, "asymmetry": 0.0}, "N": {"Vzz_1e21_V_per_m2": -7.68, "asymmetry": 0.01, "isotope": "14N", "quadrupole_coupling_size_MHz": 3.8, "highest_NQR_line_MHz": 2.86}}}, "ground_state": {"method": "r²SCAN", "program": "dft", "energy_above_hull_meV_per_atom": 230, "magnetic_order": "none"}, "notes_on_the_results": {"notes": ["The remaining notes are on the crystal's structure and ground state.", "The crystal's relaxation moved far from the starting structure."]}, "run_times": {"this_property": ["r²SCAN single point with electric field gradients (12 atoms, 192 k-points): 12 s on 4 vCPUs (AMD EPYC)."]}}